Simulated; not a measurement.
{"formula": "SrTcTeO6", "space_group": "P312", "property": "relaxed structure and formation energy", "method": {"name": "r²SCAN", "program": "dft", "known_error": "On oxides and halides in our tests, it missed measured formation enthalpies by 0.07 eV per atom and volumes by 1% on average. Its competing phases and elements may have used any of our builds. Put on one zero, their energies agreed within 0.13 meV per atom in nine of ten, but about one magnetic run in fifty ended in another state."}, "notes": ["A learned potential took the relaxation's first steps, and DFT finished it. No distortion of lower symmetry was looked for, except any that an order of spins or orbitals brings, so the crystal may be unstable against one.", "The values with spin–orbit coupling rest on a further run, with no atom moved and the spins started along c. All the others leave it out.", "The hull is built from a list of measured and predicted phases of these elements, in the same method. Most of those were relaxed by a learned potential and then loosely by DFT, which in a few left the potential's cell as it was.", "In our tests the cohesive energies of 22 transition metals missed by 0.4 eV per atom on average, and a compound carries its elements' errors in proportion.", "The density takes Tc's mass number as 98.", "Our list of phases has no other structure of this formula, so none was compared.", "Technetium has no stable isotope, so this crystal is radioactive.", "Its gap is called direct or indirect in the zone of the magnetic cell, which is twice as large as the crystal's primitive cell and folds its bands.", "r²SCAN can choose the wrong magnetic order, or give one to a crystal that really has none."], "caution": "Some of these results are doubtful; see the notes after them.", "structure": {"cell": {"a": 5.265, "c": 5.353}, "sites": [["Sr", "1a", 0, 0, 0], ["Tc", "1d", "1/3", "2/3", 0.5], ["Te", "1f", "2/3", "1/3", 0.5], ["O", "6l", 0.3785, 0.0104, 0.7014]], "relaxed_in": "r²SCAN", "before_relaxation": {"source": "a calculated one from the Alexandria database", "space_group": "P312", "cell": {"a": 5.334, "c": 5.404}, "sites": [["Sr", "1a", 0, 0, 0], ["Tc", "1d", "1/3", "2/3", 0.5], ["Te", "1f", "2/3", "1/3", 0.5], ["O", "6l", 0.3781, 0.0088, 0.7024]]}}, "values": {"formation_energy_eV_per_atom": -1.897, "energy_above_hull_meV_per_atom": 2, "cohesive_energy_eV_per_atom": 4.94, "band_gap_eV": 1.67, "gap_is_direct": false, "least_direct_gap_eV": 1.75, "density_g_per_cm3": 5.29, "volume_Å3_per_atom": 14.28, "magnetic_order": "antiferromagnetic", "kind_of_order_is_decided_in_this_method": true, "net_moment_μB_per_formula_unit": 0.0, "formation_energy_with_spin_orbit_eV_per_atom": -1.889, "band_gap_with_spin_orbit_eV": 1.66, "dimensions_of_bonding": 3, "is_polar": false, "nearest_neighbours_Å": {"Te–O": 1.94, "Tc–O": 2.02, "Sr–O": 2.53}, "neighbours": {"Sr": "6 O at 2.53 Å [SrO₆ octahedron, angles 84 to 97°]", "Tc": "6 O at 2.02 Å [TcO₆ octahedron, angles 78 to 95°]", "Te": "6 O at 1.94 Å [TeO₆ octahedron, angles 81 to 95°]", "O": "1 Te at 1.94 Å, 1 Tc at 2.02 Å (Te–O–Tc 100°) and 1 Sr at 2.53 Å"}, "lowest_mixture_of_other_formulas": [{"formula": "SrTc2O8", "space_group": "R-3", "share_of_atoms": 0.407, "formation_energy_eV_per_atom": -1.967, "structure_is_from": "Alexandria"}, {"formula": "Sr3Te4O11", "space_group": "P-1", "share_of_atoms": 0.333, "formation_energy_eV_per_atom": -1.963, "structure_is_from": "the Materials Project"}, {"formula": "SrTe2O5", "space_group": "P2_1/c", "share_of_atoms": 0.148, "formation_energy_eV_per_atom": -1.747, "structure_is_by_analogy": true}, {"formula": "TcO2", "space_group": "P2_1/c", "share_of_atoms": 0.111, "formation_energy_eV_per_atom": -1.667, "structure_is_from": "the Materials Project"}], "energy_above_that_mixture_meV_per_atom": 2}, "notes_on_the_results": {"notes": ["Through its 6 O, Sr shares corners with 6 Tc and 6 Te. Through its 6 O, Tc shares edges with 3 Te, and corners with 6 Sr. Through its 6 O, Te shares edges with 3 Tc, and corners with 6 Sr.", "The formation energy is relative to fcc Sr (ferromagnetic in r²SCAN, unlike the real metal; the moments lower that metal by about 8 meV per Sr atom), hcp Tc, trigonal Te and O₂ molecules.", "A non-collinear magnetic order, of which none was calculated, is likely to be lower.", "Without a U, the gap in r²SCAN of a compound with moments on an open d shell can be several times too narrow."]}, "run_times": {"relaxation_and_ground_state": ["The learned potential PET-MAD, first guess at the structure, which DFT may not use (9 atoms): 14 s on 4 vCPUs (AMD EPYC).", "r²SCAN single point, 8 runs: from 8 s (9 atoms, 81 k-points, light settings) to 31 s (9 atoms, 7×7×7 k-mesh, spin-polarised) on 4 vCPUs (Intel Xeon), summing to 2.5 min.", "r²SCAN single point (18 atoms, 144 k-points, spin-polarised): 17 s on 16 vCPUs (Intel Xeon).", "r²SCAN relaxation, 2 runs (spin-polarised): 13 s (9 atoms, 7×7×7 k-mesh, 6 steps) and 17 s (18 atoms, 36 k-points, 5 steps) on 16 vCPUs (Intel Xeon).", "r²SCAN single point with band energies, 3 runs (18 atoms, 144 k-points, spin-polarised): from 23 s (bands at 17 k-points) to 56 s (bands at 109 k-points) on 16 vCPUs (Intel Xeon), summing to 2.0 min.", "r²SCAN single point with band energies (18 atoms, 24 k-points, bands at 13 k-points, spin-polarised): 37 s on 4 vCPUs (Intel Xeon).", "r²SCAN+SOC single point with band energies (18 atoms, 24 k-points, bands at 13 k-points): 27 s on 16 vCPUs (Intel Xeon).", "Together these used 66 vCPU-minutes."]}}